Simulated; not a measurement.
{"formula": "Cs3Na2HgF9", "space_group": "P-3m1", "property": "plasma frequency and Fermi velocity", "method": {"name": "r²SCAN", "program": "The DFT code and BoltzTraP2 26.3.1", "known_error": "In our tests on 28 metals, its plasma frequencies missed the measured ones by 13% in the median and were mostly too high, most of all in the magnets Fe and FeSn, at 1.7 and 2.6 times the measured."}, "notes": ["BoltzTraP2 interpolated the bands from 231 irreducible k-points. The sums over the Fermi surface are at 300 K, without spin–orbit coupling. The plasma frequency is Drude's, unscreened. All electrons are taken to have one mean free path λ, which isn't calculated. Correlations that make electrons heavier are left out.", "These are the figures of the magnetic order that is given, and can change much with that order.", "The remaining notes are on the crystal's structure and ground state.", "Without a U, r²SCAN can turn an insulating oxide or halide with moments into a metal.", "r²SCAN can give a metal moments that are too large, or that the real one lacks, and can choose the wrong order."], "caution": "The crystal's structure or ground state is in some doubt; see the notes after the results.", "structure": {"cell": {"a": 6.349, "c": 7.807}, "sites": [["Cs", "1a", 0, 0, 0], ["Cs", "2d", "1/3", "2/3", 0.3016], ["Na", "2d", "1/3", "2/3", 0.843], ["Hg", "1b", 0, 0, 0.5], ["F", "3e", 0.5, 0, 0], ["F", "6i", 0.1579, 0.8421, 0.6537]], "relaxed_in": "r²SCAN", "starting_structure": "a calculated one from the Alexandria database"}, "values": {"plasma_frequency_eV": 0.44, "rms_fermi_velocity_1e5_m_per_s": 0.47, "resistivity_times_mean_free_path_1e-16_ohm_m2": 133, "lowest_plasma_frequency_eV": 0.27, "highest_plasma_frequency_eV": 0.5, "resistivity_times_mean_free_path_along_best_axis_1e-16_ohm_m2": 106, "resistivity_times_mean_free_path_along_worst_axis_1e-16_ohm_m2": 264, "spin_polarisation_of_current_percent": -100}, "ground_state": {"method": "r²SCAN", "program": "dft", "energy_above_hull_meV_per_atom": 10, "magnetic_order": "ferromagnetic"}, "notes_on_the_results": {"notes": ["The plasma frequency is 0.50 eV in the ab plane and 0.27 along c, with a root mean square of 0.44.", "The resistivity times λ is 106 × 10⁻¹⁶ Ω m² in the ab plane and 264 along c, with a harmonic mean of 133.", "The mean plasma frequency is 0.01 eV for the majority spin and 0.44 eV for the minority spin, which add in squares. In these sums the two spins have 0.00 and 0.59 states per eV and atom. With one relaxation time, the current's spin polarisation is 100%, in favour of the minority spin.", "The remaining notes are on the crystal's structure and ground state.", "The Hg ions lie on a symmetry axis and, by a rough count from the net moment, may have their d level partly filled. Uniform strains that split it led to no clearly lower state, but no run started from a Jahn–Teller distortion that alternates from ion to ion. So r²SCAN could have missed a gap that needs such a distortion, or an order of the orbitals or charges.", "The ground state's Fermi level lies about 0.2 eV below a gap of about 4.5 eV, with 2 holes between them for every 15 atoms."]}, "run_times": {"this_property": ["r²SCAN single point with band energies, 5 runs (15 atoms, 8×8×8 k-mesh, spin-polarised): from 21 s (bands at 231 k-points) to 94 s (bands at 320 k-points) on 16 vCPUs, summing to 4.7 min.", "BoltzTraP2, band interpolation and Boltzmann transport, 3 runs (15 atoms, 12 bands): from 4 s (38 irreducible k-points) to 5 s (231 irreducible k-points) on 4 vCPUs (AMD EPYC), summing to 14 s.", "Together these used 76 vCPU-minutes."]}}